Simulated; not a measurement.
{"material": "amorphous SiO₂/largely crystalline HfO₂ with an oxide layer of 50% Ca and 50% Pr", "family": "dipole layers between amorphous silica and largely crystalline hafnia", "design": {"dopant": "Pr", "codopant": "Ca", "share": 50}, "added_cations_1e14_per_cm2": {"Ca": 3.63, "Pr": 3.63}, "method": "Learned potentials made this structure. NEP89 quenched the two films, and PET-MAD relaxed them, and then, with every mass set to 25 u, melted the middle of the stack at 5000 K, held it at 3200 K for 4.5 ps, cooled it to 1400 K in 9 ps and then to 100 K, and relaxed it. r²SCAN in our DFT code at 500 eV (PAW, Γ point, dipole correction) then relaxed it for up to 12 steps, towards 0.12 eV/Å. Atoms tagged 0 stayed where the potentials put them, and those tagged 2 moved as one body. The undoped stacks' and crystalline oxides' values were calculated beforehand in our DFT code, with the same PAW files. A threshold shift is the vacuum step of a blank, which is the same stack with a layer of HfO₂, less this stack's. The learned potential is poor for open 4f shells, so it melted La in place of Pr, and only the DFT relaxation tells the two apart. There Pr is trivalent, with its 4f electrons held in the core, so their levels are left out of the gap.", "check_against_measurements": "This method missed its check: for six elements, differences between mean shifts were 0.32 V off, where 0.25 was allowed and predicting no change gives 0.44. That supports a large change's direction, and not its size. The other quantities are unchecked. No measured shift was compared for Ca. No measured shift was compared for Pr.", "limits": "There is no silicon channel, gate metal or fixed charge, and the layer was put at the interface by hand. The potentials have no explicit long-range electrostatics. PET-MAD's energies favour large dipoles more than r²SCAN's do, so it probably exaggerates differences between layers. The slab's free faces can set its gap. The melt's height is fixed by an assumed volume for each oxide, which the added thickness mostly repeats.", "note": "This is one small glass. Its step scatters from glass to glass by 0.6 to 1.2 V, depending on the layer, so only the mean of many is a prediction. A state's shares are as our DFT code divides it among the atoms, and another division would give other shares.", "caution": "Some of these results are doubtful; see the notes after them.", "zero_of_the_shifts": "The blank only adds HfO₂ to HfO₂, which should shift nothing, yet its vacuum step lies 0.26 ± 0.05 V from that of the stack with no layer, for an unknown cause. So the zero of these shifts is unsure by about that much, and those from the blank were mostly more negative than the measured ones.", "threshold_shift_of_all_cells_V": {"mean": -0.807, "standard_error": 0.086, "cells": 125, "mean_from_the_stack_with_no_layer": -0.549}, "r2SCAN": {"vacuum_step_hafnia_less_silica_eV": -2.373, "slab_gap_eV": 2.988, "highest_filled_state_shares": {"O": 0.94, "Si": 0.04, "Hf": 0.0, "Ca": 0.02, "Pr": 0.0}, "lowest_empty_state_shares": {"O": 0.39, "Si": 0.0, "Hf": 0.61, "Ca": 0.0, "Pr": 0.0}, "threshold_shift_V": 1.489, "largest_force_left_eV_per_angstrom": 0.095, "dopants": {"Ca": {"effective_coordination_number": 4.98, "oxygen_bond_angstrom": 2.374, "share_of_its_oxygens_on_Si": 0.48, "share_of_its_oxygens_on_Hf": 0.52}, "Pr": {"effective_coordination_number": 5.66, "oxygen_bond_angstrom": 2.434, "share_of_its_oxygens_on_Si": 0.25, "share_of_its_oxygens_on_Hf": 0.79}}, "Si_O_Si_bridges": 45, "oxygens_on_one_Si": 7, "O_O_bonds": 0}, "structure_from_the_learned_potentials": {"cell_angstrom": [10.5, 10.5, 29.0], "elements": "O Si O O O O Si O O O Si O O Si O O Si Si Si O O Si O O O Si Si O Si O O O Si O O Si Si O O Si O Si O Si O O O O Si Si O O Si O O Si O O Si O O O O O O O Si O O O Si O O O Hf O O O O O Hf O O Hf O O Hf O O O Hf O O O Hf O O O Hf O Hf O O O O O O O O O O O Hf O O Hf Hf Hf O O Hf O O Hf Hf Hf Hf Hf Hf Hf O O O Hf Hf Hf O O O O O O Hf O O O O Ca Ca O O O Pr O Pr Ca O O Pr Pr Ca O", "tags": "010010001011001101110100101100110100100110001000000100100001011101101111112212221112112212212112212111222112122222112122222121222111111121111212111111111111111111", "positions_angstrom": [[7.891, 5.193, 6.358], [9.397, 1.786, 10.354], [6.822, 0.282, 8.087], [1.609, 0.13, 8.038], [2.782, 3.795, 11.856], [0.536, 1.276, 5.916], [8.693, 3.921, 7.022], [8.406, 7.182, 8.059], [1.77, 1.717, 10.339], [0.491, 7.145, 7.951], [8.932, 4.649, 10.145], [7.843, 1.78, 9.915], [2.058, 3.404, 5.408], [9.74, 7.282, 8.997], [9.748, 6.072, 10.123], [6.983, 8.869, 9.93], [4.563, 2.6, 8.296], [2.286, 8.02, 11.369], [3.616, 5.349, 11.222], [7.49, 4.893, 10.834], [5.439, 8.671, 7.791], [9.876, 9.317, 11.306], [3.94, 5.146, 5.269], [1.858, 6.798, 5.678], [2.731, 5.174, 9.799], [4.308, 0.776, 5.967], [6.588, 4.553, 12.186], [0.839, 8.681, 11.881], [6.03, 9.64, 8.941], [7.02, 7.79, 5.885], [9.797, 6.004, 13.404], [5.755, 9.958, 12.346], [7.302, 1.797, 8.353], [9.814, 8.696, 9.809], [4.41, 7.724, 5.523], [0.564, 7.515, 6.355], [8.38, 6.063, 14.189], [9.622, 7.086, 5.727], [4.414, 2.258, 5.219], [3.093, 2.403, 11.037], [9.735, 0.524, 11.358], [1.221, 1.483, 8.84], [6.127, 2.892, 8.394], [3.434, 6.524, 6.005], [6.842, 3.091, 12.716], [3.928, 3.719, 7.342], [5.436, 10.142, 5.61], [4.317, 1.161, 7.559], [8.194, 6.815, 6.478], [3.628, 3.622, 5.753], [8.135, 2.38, 7.069], [2.58, 6.504, 12.083], [0.884, 2.815, 6.337], [3.536, 6.479, 7.615], [10.122, 1.433, 8.975], [1.424, 10.497, 6.416], [8.848, 4.271, 8.582], [2.868, 0.084, 5.68], [5.616, 8.594, 6.174], [9.678, 3.332, 10.883], [0.703, 9.109, 6.097], [8.159, 7.529, 14.873], [5.015, 4.897, 11.962], [4.799, 10.296, 9.863], [10.112, 3.799, 6.248], [4.048, 2.736, 9.794], [3.289, 6.592, 9.189], [1.507, 2.741, 7.853], [4.508, 6.622, 10.3], [5.183, 2.79, 16.051], [4.462, 10.273, 11.464], [2.299, 7.797, 9.754], [2.078, 8.383, 15.122], [6.465, 6.096, 20.007], [10.056, 0.531, 22.252], [8.309, 9.914, 21.965], [2.633, 3.122, 19.577], [6.557, 9.592, 23.777], [8.307, 7.191, 21.773], [8.304, 1.941, 21.765], [9.761, 1.664, 16.315], [8.172, 8.418, 18.745], [10.416, 3.091, 19.575], [4.806, 8.445, 23.354], [10.18, 5.946, 20.154], [8.802, 8.926, 12.419], [1.305, 8.447, 23.358], [1.305, 4.668, 21.967], [3.199, 0.67, 15.802], [4.805, 9.916, 21.962], [8.305, 3.192, 23.351], [6.512, 0.573, 20.152], [8.306, 4.666, 21.965], [1.348, 5.119, 17.778], [8.328, 6.744, 19.57], [3.057, 1.9, 23.721], [3.06, 7.151, 23.73], [0.469, 3.312, 15.82], [6.556, 5.78, 22.256], [2.946, 0.286, 20.108], [1.696, 9.926, 16.37], [1.174, 1.176, 17.605], [4.803, 4.667, 21.966], [6.552, 7.152, 23.725], [6.555, 1.9, 23.719], [8.502, 5.705, 17.903], [7.08, 5.8, 13.188], [4.802, 7.192, 21.77], [2.857, 5.899, 20.14], [4.803, 1.941, 21.765], [10.052, 1.899, 23.724], [1.305, 9.916, 21.964], [3.055, 0.531, 22.25], [1.302, 7.194, 21.775], [10.329, 10.146, 15.722], [8.544, 1.928, 19.342], [8.307, 8.444, 23.356], [2.207, 6.821, 16.38], [3.054, 9.593, 23.778], [1.302, 1.944, 21.768], [4.804, 3.192, 23.351], [10.057, 9.591, 23.781], [10.053, 7.149, 23.733], [1.214, 4.655, 19.679], [10.055, 5.782, 22.259], [1.318, 1.506, 19.569], [1.304, 3.194, 23.353], [6.557, 0.529, 22.25], [3.054, 5.782, 22.258], [9.956, 4.923, 16.676], [2.578, 5.166, 15.25], [5.616, 9.777, 17.552], [6.858, 3.085, 19.333], [5.1, 0.808, 16.264], [4.91, 2.853, 19.713], [4.558, 6.453, 19.213], [6.555, 4.34, 23.779], [0.184, 6.619, 15.991], [8.867, 3.147, 17.506], [4.73, 4.412, 18.534], [4.005, 6.651, 17.346], [10.055, 4.339, 23.781], [4.929, 10.169, 19.354], [3.054, 4.34, 23.781], [8.657, 1.746, 14.807], [8.36, 4.897, 15.347], [8.528, 0.719, 17.763], [10.345, 8.168, 14.161], [1.273, 4.922, 13.363], [4.137, 8.374, 19.533], [10.089, 0.605, 20.138], [3.384, 9.094, 11.815], [6.742, 4.172, 17.052], [4.557, 1.498, 18.348], [7.429, 0.934, 13.124], [6.728, 7.917, 11.784], [1.752, 8.524, 17.747], [3.794, 1.223, 11.901], [7.844, 9.164, 16.635], [2.832, 3.362, 16.606], [1.902, 8.475, 19.944], [6.466, 0.052, 15.12]]}, "structure_after_r2SCAN": {"cell_angstrom": [10.5, 10.5, 29.0], "elements": "O Si O O O O Si O O O Si O O Si O O Si Si Si O O Si O O O Si Si O Si O O O Si O O Si Si O O Si O Si O Si O O O O Si Si O O Si O O Si O O Si O O O O O O O Si O O O Si O O O Hf O O O O O Hf O O Hf O O Hf O O O Hf O O O Hf O O O Hf O Hf O O O O O O O O O O O Hf O O Hf Hf Hf O O Hf O O Hf Hf Hf Hf Hf Hf Hf O O O Hf Hf Hf O O O O O O Hf O O O O Ca Ca O O O Pr O Pr Ca O O Pr Pr Ca O", "tags": "010010001011001101110100101100110100100110001000000100100001011101101111112212221112112212212112212111222112122222112122222121222111111121111212111111111111111111", "positions_angstrom": [[7.891, 5.193, 6.358], [9.398, 1.776, 10.344], [6.822, 0.282, 8.087], [1.609, 0.13, 8.038], [2.776, 3.73, 11.846], [0.536, 1.276, 5.916], [8.693, 3.921, 7.022], [8.406, 7.182, 8.059], [1.772, 1.674, 10.343], [0.491, 7.145, 7.951], [8.945, 4.639, 10.147], [7.845, 1.768, 9.913], [2.058, 3.404, 5.408], [9.74, 7.282, 8.997], [9.737, 6.075, 10.119], [6.994, 8.881, 9.933], [4.563, 2.6, 8.296], [2.259, 7.934, 11.361], [3.597, 5.276, 11.231], [7.484, 4.845, 10.818], [5.439, 8.671, 7.791], [9.848, 9.274, 11.292], [3.94, 5.146, 5.269], [1.858, 6.798, 5.678], [2.789, 5.112, 9.776], [4.308, 0.776, 5.967], [6.575, 4.388, 12.133], [0.797, 8.59, 11.858], [6.03, 9.64, 8.941], [7.02, 7.79, 5.885], [9.749, 5.722, 13.089], [5.694, 9.801, 12.34], [7.302, 1.797, 8.353], [9.808, 8.706, 9.781], [4.41, 7.724, 5.523], [0.564, 7.515, 6.355], [8.454, 5.738, 14.046], [9.622, 7.086, 5.727], [4.414, 2.258, 5.219], [3.103, 2.343, 11.034], [9.698, 0.485, 11.344], [1.221, 1.483, 8.84], [6.127, 2.892, 8.394], [3.434, 6.524, 6.005], [6.836, 2.9, 12.589], [3.928, 3.719, 7.342], [5.436, 10.142, 5.61], [4.317, 1.161, 7.559], [8.194, 6.815, 6.478], [3.628, 3.622, 5.753], [8.135, 2.38, 7.069], [2.56, 6.423, 12.081], [0.884, 2.815, 6.337], [3.536, 6.479, 7.615], [10.123, 1.425, 8.972], [1.424, 10.497, 6.416], [8.848, 4.271, 8.582], [2.868, 0.084, 5.68], [5.616, 8.594, 6.174], [9.696, 3.316, 10.868], [0.703, 9.109, 6.097], [8.373, 7.156, 14.849], [5.016, 4.785, 11.899], [4.783, 10.256, 9.865], [10.112, 3.799, 6.248], [4.059, 2.685, 9.801], [3.316, 6.551, 9.193], [1.507, 2.741, 7.853], [4.517, 6.614, 10.328], [5.372, 2.383, 15.896], [4.423, 10.195, 11.458], [2.285, 7.721, 9.751], [2.287, 7.961, 14.928], [6.651, 5.644, 19.791], [10.232, 0.105, 22.032], [8.484, 9.489, 21.745], [2.803, 2.712, 19.33], [6.732, 9.167, 23.557], [8.483, 6.766, 21.553], [8.48, 1.516, 21.546], [9.992, 1.254, 16.063], [8.235, 8.001, 18.565], [10.602, 2.687, 19.315], [4.981, 8.02, 23.134], [10.364, 5.537, 19.946], [8.758, 8.856, 12.382], [1.481, 8.022, 23.138], [1.48, 4.243, 21.748], [3.363, 0.257, 15.615], [4.981, 9.49, 21.742], [8.481, 2.767, 23.132], [6.667, 0.151, 19.94], [8.482, 4.241, 21.745], [1.522, 4.78, 17.566], [8.496, 6.338, 19.36], [3.232, 1.474, 23.501], [3.236, 6.726, 23.51], [0.697, 2.918, 15.61], [6.731, 5.354, 22.036], [3.111, -0.137, 19.89], [1.874, 9.462, 16.166], [1.374, 0.779, 17.381], [4.979, 4.242, 21.746], [6.728, 6.726, 23.505], [6.73, 1.475, 23.499], [8.736, 5.319, 17.695], [7.036, 5.57, 13.219], [4.978, 6.767, 21.55], [3.046, 5.481, 19.919], [4.979, 1.516, 21.545], [10.228, 1.473, 23.504], [1.481, 9.491, 21.745], [3.231, 0.105, 22.03], [1.478, 6.769, 21.555], [10.493, 9.682, 15.575], [8.758, 1.535, 19.091], [8.483, 8.019, 23.136], [2.472, 6.36, 16.14], [3.23, 9.168, 23.558], [1.478, 1.518, 21.548], [4.98, 2.767, 23.131], [10.233, 9.166, 23.561], [10.229, 6.724, 23.514], [1.397, 4.264, 19.452], [10.231, 5.357, 22.039], [1.505, 1.088, 19.335], [1.48, 2.769, 23.134], [6.733, 0.104, 22.03], [3.23, 5.357, 22.038], [10.145, 4.497, 16.453], [2.93, 4.714, 15.098], [5.778, 9.357, 17.332], [7.038, 2.649, 19.07], [5.265, 0.407, 16.069], [5.094, 2.43, 19.492], [4.755, 6.04, 19.006], [6.73, 3.915, 23.559], [0.523, 5.966, 15.449], [9.036, 2.733, 17.226], [4.899, 3.992, 18.32], [4.261, 6.272, 17.145], [10.23, 3.914, 23.561], [5.102, 9.742, 19.133], [3.229, 3.915, 23.561], [9.018, 1.33, 14.483], [8.534, 4.512, 15.146], [8.762, 0.32, 17.545], [10.442, 7.81, 13.96], [1.252, 4.635, 13.434], [4.302, 7.956, 19.332], [10.275, 0.196, 19.918], [3.307, 9.057, 11.794], [6.93, 3.797, 16.865], [4.709, 1.073, 18.14], [7.495, 0.706, 12.928], [6.598, 7.722, 11.635], [1.887, 8.04, 17.532], [3.789, 1.159, 11.908], [8.009, 8.844, 16.435], [3.041, 2.894, 16.447], [2.078, 8.043, 19.718], [6.722, -0.232, 14.973]]}, "notes_on_the_results": {"known_limit": "Where our DFT code holds a lanthanide's 4f shell in the core, it uses pslibrary's PAW files with an added f projector. That projector was set by agreement with VASP, so a repeat in VASP isn't wholly independent. "}, "run_times": ["melt and quench of 2 cells with the learned potential PET-MAD, 64 runs (162 atoms): 2,072 to 5,404 s each on 4 vCPUs (AMD EPYC, Intel Xeon).", "r²SCAN relaxation in our DFT code, 126 runs (162 atoms): 146 to 1,388 s each on 16 vCPUs (AMD EPYC, Intel Xeon).", "HSE06 single point in our DFT code, 4 runs (162 atoms): 453 to 1,267 s each on 16 vCPUs (AMD EPYC, Intel Xeon)."]}